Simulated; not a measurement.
{"formula": "TiTaSn4", "space_group": "I4/mcm", "property": "orbital make-up of the electronic states", "method": {"name": "r²SCAN, with Löwdin's projections of the states", "program": "our DFT code", "known_error": "In our tests on 61 crystals, our DFT code and VASP agreed within 0.05 eV on a centre and 1 point on a share nine times in ten, but another choice of orbitals often changes a share by 10 to 60% of itself, and typically moves a centre by 0.1 eV, or by 0.3 for an early metal's d and 0.7 for a metal's p."}, "notes": ["Our DFT code projects the states on free atoms' orbitals, made orthogonal by Löwdin's method, and our own script averages over energy, so counts and shares are approximate.", "A shell's centre is the mean energy of the middle 80% of its filled states, over all its element's atoms, and its marks are the means around their 10% and 90% points. Its count includes its share of the bonds, so a formally empty shell has one too.", "Energies are from the Fermi level, and states are counted down to −17 eV. A shell may have gaps between its marks, so its centre is a mean and needn't be a level. Weight in a distant band can pull a mark far out, and the centre too.", "Densities of states are of both spins, and are converged to about 5%, except beside narrow peaks and in dips. Those at the Fermi level are averaged over about 0.1 eV, so beside a steep edge they take in its tail.", "The rest of the states lies in shells that aren't named, such as most elements' outer s, or in no orbital, as between the atoms. Most metals' empty p shells aren't projected on, so their neighbours' counts and shares take in part of that weight.", "These states are calculated without spin–orbit coupling, which would split Sn 5p and Ta 5d.", "The remaining notes are on the crystal's structure and ground state.", "r²SCAN puts grey tin, the reference for Sn, about 0.1 eV per atom too far below white tin, the metal (against the real difference in Mehl et al., arXiv:2010.07168). So a metal's formation energy can be about 0.1 eV too high for each Sn atom, as our fit to measured intermetallics also finds, with a wide scatter. That changes its energy above the hull only where elemental Sn is a competing phase."], "structure": {"cell": {"a": 6.913, "c": 11.322}, "sites": [["Ti", "4c", 0, 0, 0], ["Ta", "4a", 0, 0, 0.25], ["Sn", "16l", 0.1575, 0.6575, 0.1322]], "relaxed_in": "r²SCAN", "starting_structure": "a calculated one from the Alexandria database"}, "values": {"filled_shells": {"Ti 3d": {"electrons_per_atom": 2.8, "centre_eV": -1.38, "lower_mark_eV": -4.3, "upper_mark_eV": -0.3}, "Ta 5d": {"electrons_per_atom": 4.3, "centre_eV": -1.82, "lower_mark_eV": -5.4, "upper_mark_eV": -0.3}, "Sn 5s": {"electrons_per_atom": 1.4, "centre_eV": -7.12, "lower_mark_eV": -9.8, "upper_mark_eV": -2.9}, "Sn 5p": {"electrons_per_atom": 2.7, "centre_eV": -2.85, "lower_mark_eV": -7.5, "upper_mark_eV": -0.6}}, "states_at_the_fermi_level_per_eV_per_atom": 0.63, "mean_states_per_eV_per_atom_in_ranges_from_the_fermi_level": {"−1.5 to 0 eV": 0.85, "−0.3 to 0 eV": 0.66, "0 to 0.3 eV": 0.42, "0 to 1.5 eV": 0.6}, "shares_at_the_fermi_level_percent": {"Sn 5p": 37, "Ta 5d": 28, "Ti 3d": 27, "Sn 5s": 4, "the rest": 4}, "states_at_the_fermi_level_per_eV_per_atom_of_its_element": {"Ti 3d": 1.01, "Ta 5d": 1.05, "Sn 5s": 0.036, "Sn 5p": 0.35}}, "ground_state": {"method": "r²SCAN", "program": "our DFT code", "energy_above_hull_meV_per_atom": 77, "magnetic_order": "none"}, "notes_on_the_results": {"notes": ["Within 1.5 eV of the Fermi level the density of states, per eV and atom and averaged over about 0.1 eV, is highest (1.06) at −1.40 eV. It stays above half of that from −1.78 to +0.08 eV, which reaches beyond those 1.5 eV. Within 1.5 eV of the Fermi level it is lowest (0.32) at +0.30 eV."]}, "run_times": {"this_property": ["Our DFT code, r²SCAN single point with density of states (12 atoms, 7×7×7 k-mesh, 12×12×12 k-mesh for the density of states): 29 s on 16 vCPUs (AMD EPYC)."]}}